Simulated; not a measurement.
{"material": "amorphous Si₇₂Y₂₈ oxynitride with 60% N", "family": "silicate glasses and oxynitrides", "design": {"base": "Si", "second": "Y", "second_percent": 28, "third": null, "third_percent": 0, "fourth": null, "fourth_percent": 0, "nitrogen": 60}, "nominal_atomic_percent": {"N": 35.32, "O": 23.54, "Si": 29.62, "Y": 11.52}, "method": "One cell of this glass, which learned potentials quenched from the melt and DFT then relaxed. One cell's values scatter about the glass's. Springs kept the hot anions from pairing. So fast a quench leaves more disorder than a real glass has, and the composition may really crystallise or unmix. VASP then calculated the cells in r²SCAN+rVV10 at one k-point, without spin. A cell counts as relaxed if no force is over 0.15 eV/Å. A learned potential proposes how the ions follow a strain or a field, and directions in which it slides are pinned. That can leave one cell's modulus a fifth too high. The moduli are Voigt's averages, an upper bound. Neighbours are counted within 1.32 times the cation's usual distance to its three nearest anions, and their means are over the cations. The mean bond length averages each kind of bond's median. The formation energy is from the elements' crystals and molecules, whose runs had their own cutoff and k-meshes, with no correction. The electrons' responses are plain r²SCAN's. The spectrum is of independent electrons on a finer mesh, with the empty bands raised by HSE06's shift. Tauc's line is fitted where α is 30,000 to 200,000 per cm, and no gap is given where it ends well below the cells' lowest transitions. The index is at 633 nm, from ε∞ in a finite field, with that spectrum's dispersion.", "check_against_measurements": {"summary": "Against measurements on dense films and bulk glasses of oxides and oxynitrides, this method's mean error, and its root-mean-square error in a change, were: density 1% low and 5% (45 cases); Young's modulus 18% low and 21% (29 cases); index 1% high and 3% (34 cases); dielectric constant κ 3% low and 37% (76 cases); Tauc gap 13% low and 23% (31 cases, and 1 with no value). Over amorphous materials of all sorts, they were 1% high and 2% for 50 bond lengths, and 1% high and 13% for 53 coordination numbers. No formation energy or thermal conductivity was compared.", "properties": {"density": {"bar": "met", "least_change_taken_as_resolved": "12%"}, "Young's modulus": {"bar": "missed, with an error in a change of 21% (23% among films), against a bar of 11% and 64% for predicting no change", "least_change_taken_as_resolved": "26%"}, "refractive index": {"bar": "missed, with an error in a change of 4.1% among films, against a bar of 3.5% and 19% for predicting no change", "least_change_taken_as_resolved": "7%"}, "dielectric constant κ": {"bar": "missed, with an error in a change of 37% (45% among films), against a bar of 15% and 90% for predicting no change", "least_change_taken_as_resolved": "57%"}, "Tauc gap": {"bar": "missed, with an error in a change of 23%, against a bar of 9% and 39% for predicting no change", "least_change_taken_as_resolved": "26%"}, "mean bond length": {"bar": "missed, with an error in a change of 2.7% among films, against a bar of 2% and 22% for predicting no change", "least_change_taken_as_resolved": "4%"}, "mean coordination number": {"bar": "missed, with an error in a change of 13% (15% among films), against a bar of 10% and 69% for predicting no change", "least_change_taken_as_resolved": "17%"}}}, "atoms_in_the_cell": {"N": 36, "O": 24, "Si": 30, "Y": 12}, "density_g_per_cm3": 3.583, "youngs_modulus_gpa": 143.717, "mean_coordination": 4.643, "mean_bond_length_angstrom": 1.969, "formation_energy_ev_per_atom": -2.066, "bulk_modulus_gpa": 104.575, "shear_modulus_gpa": 56.539, "failures": [], "structure_from_the_learned_potential": {"cubic_cell_side_angstrom": 10.919, "positions_angstrom": {"N": [[1.852, 3.106, 10.572], [2.233, 2.883, 2.481], [2.128, 1.202, 8.383], [6.588, 4.7, 9.956], [6.328, 0.101, 4.338], [4.428, 10.009, 1.092], [7.021, 3.416, 7.428], [2.053, 5.726, 6.443], [6.85, 0.805, 7.937], [4.603, 4.718, 6.813], [6.989, 4.819, 5.094], [8.865, 9.974, 4.746], [6.185, 2.744, 3.209], [2.231, 5.739, 3.306], [5.3, 2.174, 5.82], [6.665, 6.371, 7.511], [2.255, 0.724, 0.367], [3.016, 5.152, 9.057], [0.133, 1.32, 6.389], [6.635, 5.538, 2.586], [8.431, 1.097, 2.83], [6.399, 8.319, 1.752], [2.539, 2.689, 5.96], [3.751, 7.555, 7.568], [0.203, 5.344, 9.788], [0.026, 1.478, 1.562], [4.858, 7.684, 10.28], [3.268, 9.792, 9.364], [4.348, 1.463, 10.184], [10.38, 2.696, 4.112], [0.387, 10.103, 9.17], [8.767, 3.424, 1.928], [4.258, 4.118, 4.173], [8.494, 7.457, 3.308], [10.744, 8.01, 10.751], [1.798, 9.63, 6.877]], "O": [[8.224, 1.591, 5.598], [8.172, 9.404, 7.412], [2.235, 7.83, 4.926], [4.052, 4.38, 1.542], [10.161, 5.828, 1.355], [1.501, 8.252, 2.407], [8.798, 5.189, 8.403], [5.764, 9.264, 8.265], [0.968, 3.575, 8.051], [1.854, 6.359, 0.69], [4.31, 9.297, 5.646], [10.556, 7.78, 7.825], [5.912, 7.778, 4.251], [6.623, 1.979, 0.802], [9.596, 3.573, 6.673], [8.081, 6.871, 10.098], [8.817, 2.809, 9.361], [7.722, 10.029, 10.005], [3.933, 7.44, 1.885], [1.949, 10.326, 3.808], [4.061, 1.052, 3.534], [9.774, 9.478, 2.1], [10.815, 8.602, 4.452], [10.9, 5.888, 4.928]], "Si": [[3.388, 5.775, 7.503], [7.457, 2.338, 2.14], [6.806, 7.185, 2.991], [1.603, 6.094, 4.896], [7.967, 0.348, 4.274], [3.123, 4.292, 2.902], [8.598, 3.62, 7.998], [1.557, 4.378, 9.451], [9.794, 2.163, 2.603], [7.203, 10.17, 8.487], [4.397, 8.518, 8.903], [5.445, 1.533, 4.265], [2.413, 6.92, 2.084], [6.007, 4.463, 3.758], [9.862, 2.284, 5.642], [10.87, 8.511, 9.198], [4.046, 3.449, 5.782], [1.923, 10.391, 8.38], [1.446, 2.215, 7.174], [2.686, 1.791, 9.867], [4.964, 8.402, 0.878], [1.468, 2.215, 1.117], [6.322, 4.913, 6.639], [3.727, 10.783, 10.73], [0.264, 6.383, 0.205], [6.751, 1.885, 6.688], [9.369, 8.867, 3.576], [1.379, 8.875, 3.915], [3.035, 8.628, 6.362], [7.301, 5.946, 9.01]], "Y": [[4.798, 9.63, 3.494], [9.06, 5.268, 3.474], [4.469, 2.096, 1.573], [8.284, 8.526, 0.546], [6.457, 2.35, 9.592], [10.275, 9.883, 6.564], [1.671, 1.547, 4.251], [6.437, 8.28, 6.302], [4.609, 5.49, 10.679], [10.835, 5.597, 7.279], [8.884, 4.58, 10.871], [0.456, 10.206, 0.76]]}}, "structure_relaxed_by_dft": {"cubic_cell_side_angstrom": 10.904, "positions_angstrom": {"N": [[1.845, 3.111, 10.564], [2.223, 2.887, 2.481], [2.116, 1.21, 8.367], [6.585, 4.692, 9.933], [6.317, 0.092, 4.327], [4.433, 10.014, 1.087], [7.017, 3.412, 7.411], [2.053, 5.716, 6.434], [6.849, 0.808, 7.932], [4.601, 4.712, 6.8], [6.973, 4.821, 5.07], [8.857, 9.957, 4.747], [6.171, 2.732, 3.197], [2.235, 5.736, 3.302], [5.292, 2.171, 5.81], [6.668, 6.37, 7.485], [2.249, 0.726, 0.363], [3.026, 5.144, 9.048], [0.128, 1.326, 6.378], [6.602, 5.529, 2.55], [8.423, 1.087, 2.827], [6.396, 8.317, 1.756], [2.525, 2.693, 5.941], [3.749, 7.546, 7.557], [0.201, 5.341, 9.78], [0.042, 1.457, 1.596], [4.86, 7.673, 10.266], [3.255, 9.775, 9.35], [4.342, 1.47, 10.158], [10.356, 2.729, 4.106], [0.382, 10.097, 9.147], [8.755, 3.406, 1.907], [4.252, 4.108, 4.164], [8.474, 7.423, 3.349], [10.741, 8.0, 10.744], [1.797, 9.625, 6.854]], "O": [[8.218, 1.579, 5.589], [8.158, 9.382, 7.409], [2.246, 7.824, 4.911], [4.048, 4.369, 1.539], [10.164, 5.816, 1.37], [1.487, 8.234, 2.401], [8.783, 5.186, 8.387], [5.752, 9.255, 8.255], [0.967, 3.584, 8.042], [1.87, 6.35, 0.684], [4.306, 9.287, 5.63], [10.55, 7.763, 7.812], [5.889, 7.756, 4.242], [6.605, 1.946, 0.797], [9.583, 3.572, 6.663], [8.064, 6.872, 10.086], [8.825, 2.802, 9.359], [7.696, 10.023, 10.003], [3.931, 7.457, 1.891], [1.923, 10.312, 3.772], [4.043, 1.04, 3.535], [9.765, 9.444, 2.115], [10.799, 8.571, 4.463], [10.885, 5.878, 4.915]], "Si": [[3.387, 5.767, 7.49], [7.444, 2.32, 2.129], [6.794, 7.167, 2.985], [1.607, 6.085, 4.892], [7.954, 0.338, 4.265], [3.118, 4.283, 2.901], [8.588, 3.61, 7.994], [1.56, 4.384, 9.443], [9.778, 2.158, 2.604], [7.184, 10.156, 8.479], [4.387, 8.507, 8.894], [5.434, 1.523, 4.261], [2.419, 6.914, 2.083], [5.993, 4.456, 3.735], [9.845, 2.29, 5.631], [10.865, 8.498, 9.188], [4.039, 3.444, 5.773], [1.918, 10.383, 8.363], [1.438, 2.222, 7.161], [2.675, 1.798, 9.848], [4.967, 8.407, 0.87], [1.462, 2.212, 1.118], [6.32, 4.913, 6.62], [3.721, 10.771, 10.708], [0.271, 6.377, 0.211], [6.737, 1.881, 6.68], [9.351, 8.832, 3.592], [1.367, 8.855, 3.911], [3.034, 8.62, 6.354], [7.294, 5.947, 8.988]], "Y": [[4.782, 9.607, 3.481], [9.068, 5.233, 3.481], [4.456, 2.084, 1.576], [8.271, 8.526, 0.544], [6.445, 2.345, 9.583], [10.259, 9.876, 6.57], [1.654, 1.537, 4.235], [6.423, 8.276, 6.278], [4.623, 5.484, 10.685], [10.811, 5.589, 7.26], [8.871, 4.579, 10.859], [0.466, 10.181, 0.789]]}}, "run_times": ["melt and quench on the learned potential PET-MAD-S 1.6 (with VASP's single points, to correct its pressure), 6 runs (97 to 102 atoms): 3,203 to 11,152 s each on 4 vCPUs (AMD EPYC, Intel Xeon).", "r²SCAN+rVV10 relaxation in VASP, 6 runs (97 to 102 atoms): 232 to 563 s each on 16 vCPUs (AMD EPYC).", "r²SCAN response to a field in VASP, 4 runs (100 to 102 atoms): 969 to 1,523 s each on 16 vCPUs (AMD EPYC, Intel Xeon).", "r²SCAN+rVV10 force constants in VASP, 4 runs (100 to 102 atoms): 413 to 600 s each on 16 vCPUs (AMD EPYC, Intel Xeon).", "r²SCAN+rVV10 elastic constants in VASP, 6 runs (97 to 102 atoms): 620 to 1,232 s each on 16 vCPUs (AMD EPYC, Intel Xeon).", "HSE06 levels in VASP, 4 runs (100 to 102 atoms): 132 to 202 s each on 16 vCPUs (AMD EPYC, Intel Xeon).", "r²SCAN optical spectrum in VASP, 4 runs (100 to 102 atoms): 484 to 767 s each on 16 vCPUs (AMD EPYC, Intel Xeon)."]}